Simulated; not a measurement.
{"formula": "KSbI4", "space_group": "C2/m", "property": "band gap", "method": {"name": "HSE06, without phonons or spin–orbit coupling, but for the values that name the coupling", "program": "dft", "known_error": "In our tests on 31 oxides and halides of Zn, Cd, Ga, In, Ge, Sn or Sb, HSE06's gap was nearly always narrower than the measured one, by 0.55 eV on average."}, "notes": ["HSE06's band edges were sought on its k-mesh, at points where the ground state's bands lie at or near their edges, and where its own levels pointed to a narrower gap. So a place that symmetry doesn't fix is usually taken from those bands, and is only rough.", "The change that spin–orbit coupling makes to the gap is from HSE06 made self-consistent with it.", "Coordinates of k are in the reciprocal axes of the conventional cell."], "values": {"band_gap_eV": 2.04, "gap_type": "indirect", "valence_top_at": "near k = (0.01, 0.22, −0.5)", "conduction_bottom_at": "zone-boundary point k = (1, 0, 0)", "least_direct_gap_eV": 2.21, "least_direct_gap_at": "near k = (0.67, 0, 0.15)", "band_gap_with_spin_orbit_eV": 1.76, "least_direct_gap_with_spin_orbit_eV": 1.86}, "structure": {"cell": {"a": 13.803, "b": 4.432, "c": 8.592, "beta": 103.79}, "sites": [["K", "2a", 0, 0, 0], ["Sb", "2d", 0, 0.5, 0.5], ["I", "4i", 0.1283, 0, 0.404], ["I", "4i", 0.3623, 0, 0.17]], "relaxed_in": "r²SCAN+rVV10", "starting_structure": "a calculated one from the Alexandria database"}, "ground_state": {"method": "r²SCAN+rVV10", "program": "dft", "energy_above_hull_meV_per_atom": 47, "band_gap_eV": 1.68, "band_gap_with_spin_orbit_eV": 1.43, "magnetic_order": "none"}, "run_times": {"this_property": ["HSE06 single point with band energies, 2 runs (6 atoms): 15 s (16 k-points, bands at 3 k-points) and 24 s (36 k-points, bands at 8 k-points) on 16 vCPUs (Intel Xeon).", "HSE06+SOC single point with band energies (6 atoms, 16 k-points, bands at 3 k-points): 73 s on 16 vCPUs (Intel Xeon).", "Together these used 30 vCPU-minutes."]}}